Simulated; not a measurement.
{"formula": "LaMnB4", "space_group": "Pbam", "property": "electric field gradients and quadrupole couplings", "method": {"name": "r²SCAN", "program": "dft", "known_error": "In our tests on 74 crystals, none a known magnet or with a U, 83 quadrupole couplings lay typically 10% from the measured ones, but small ones can be far off, and in four salts with nearly degenerate d orbitals Fe's Mössbauer splittings were mostly 1.6 to 3 times too large."}, "notes": ["The gradients are for atoms at rest. Vzz is the tensor's principal value of largest size. A coupling is the size of eQVzz/h, for the isotope's tabulated quadrupole moment Q (Stone, IAEA, INDC(NDS)-0833, 2021). A site's number counts its element's sites in the structure's order.", "The remaining notes are on the crystal's structure and ground state.", "r²SCAN can give a metal moments that are too large, or that the real one lacks, and can choose the wrong order."], "caution": "Some of these results are doubtful; see the notes after them.", "structure": {"cell": {"a": 6.136, "b": 11.931, "c": 3.61}, "sites": [["La", "4g", 0.1246, 0.152, 0], ["Mn", "4g", 0.1307, 0.4153, 0], ["B", "4h", 0.0196, 0.685, 0.5], ["B", "4h", 0.1103, 0.5448, 0.5], ["B", "4h", 0.1443, 0.9667, 0.5], ["B", "4h", 0.224, 0.8194, 0.5]], "relaxed_in": "r²SCAN", "starting_structure": "a guess, made by putting other elements into another crystal's structure, and relaxing or resizing it with learned potentials"}, "values": {"sites": {"La": {"Vzz_1e21_V_per_m2": -2.74, "asymmetry": 0.64, "isotope": "139La", "quadrupole_coupling_size_MHz": 13.7, "highest_NQR_line_MHz": 2.8}, "Mn": {"Vzz_1e21_V_per_m2": -4.24, "asymmetry": 0.46, "isotope": "55Mn", "quadrupole_coupling_size_MHz": 33.8, "highest_NQR_line_MHz": 9.77}, "B1": {"Vzz_1e21_V_per_m2": -0.84, "asymmetry": 0.18, "isotope": "11B", "quadrupole_coupling_size_MHz": 0.821, "highest_NQR_line_MHz": 0.413}, "B2": {"Vzz_1e21_V_per_m2": 1.07, "asymmetry": 0.05, "Vzz_axis": "along c", "isotope": "11B", "quadrupole_coupling_size_MHz": 1.05, "highest_NQR_line_MHz": 0.524}, "B3": {"Vzz_1e21_V_per_m2": -0.63, "asymmetry": 0.86, "isotope": "11B", "quadrupole_coupling_size_MHz": 0.622, "highest_NQR_line_MHz": 0.348}, "B4": {"Vzz_1e21_V_per_m2": -0.59, "asymmetry": 0.03, "isotope": "11B", "quadrupole_coupling_size_MHz": 0.583, "highest_NQR_line_MHz": 0.291}}}, "ground_state": {"method": "r²SCAN", "program": "dft", "energy_above_hull_meV_per_atom": 97, "magnetic_order": "antiferromagnetic"}, "notes_on_the_results": {"notes": ["By Löwdin's projections, B1's p orbital along the axis of Vzz holds 0.88 electrons, and the two across it 0.83 each on average; B2's p orbital along the axis of Vzz holds 0.86 electrons, and the two across it 0.88 each on average; B3's p orbital along the axis of Vzz holds 0.86 electrons, and the two across it 0.84 each on average. These counts move charge from anions to cations, so they compare only between sites with like neighbours, and to about 0.03 electron. In our tests an imbalance of under 0.2 electron followed the gradient poorly.", "At La and Mn, a coarser mesh of k-points may change the gradient by up to a quarter, or by 0.04 × 10²¹ V/m² where it is small.", "The gradients are those of the magnetic state, whose order, uneven filling of the orbitals or slight distortion can give a site a gradient or an asymmetry that the structure's symmetry forbids. Where it makes a site's atoms differ, the largest is given. Vzz runs from −0.84 to −0.69 at B1, from +1.02 to +1.07 at B2, from −0.63 to +0.62 at B3, from −0.59 to −0.43 at B4, from −2.74 to +2.33 at La and from −4.24 to −3.76 at Mn. An NQR line leaves out the hyperfine field of that order, which would split it.", "Where the asymmetry is near 1, Vzz's sign and axis say little.", "The remaining notes are on the crystal's structure and ground state.", "In its magnetic order, a distortion strains the crystal by up to 0.3% and shifts atoms by up to 0.02 Å, which is averaged out in the structure that is given."]}, "run_times": {"this_property": ["r²SCAN single point with electric field gradients, 2 runs (48 atoms, spin-polarised): 2.5 min (108 k-points) and 6.2 min (210 k-points) on 16 vCPUs (Intel Xeon).", "r²SCAN single point (48 atoms, 192 k-points, spin-polarised): 7.4 min on 16 vCPUs (Intel Xeon).", "Together these used 4.3 vCPU-hours."]}}